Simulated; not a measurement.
{"formula": "CsKGeTe3", "space_group": "P-1", "property": "electric field gradients and quadrupole couplings", "method": {"name": "r²SCAN+rVV10", "program": "dft", "known_error": "In our tests on 74 crystals, 83 quadrupole couplings of various elements lay typically 10% from the measured ones, and within 25% four times in five, though small ones can be far off."}, "notes": ["The gradients are for atoms at rest. Vzz is the tensor's principal value of largest size. A coupling is the size of eQVzz/h, for the isotope's tabulated quadrupole moment Q (Stone, IAEA, INDC(NDS)-0833, 2021). A site's number counts its element's sites in the structure's order.", "Spin–orbit coupling is left out, which can move the gradients at and beside Te. In our tests it moved some heavy elements' by next to nothing, and Bi's in Bi₂Se₃ by over half.", "The remaining notes are on the crystal's structure and ground state.", "Without spin–orbit coupling, a narrow gap in r²SCAN+rVV10 of a compound of Sb, Te, Hg or Tl can be too wide as well as too narrow."], "caution": "Some of these results are doubtful; see the notes after them.", "structure": {"cell": {"a": 7.536, "b": 7.945, "c": 9.579, "alpha": 76.05, "beta": 72.29, "gamma": 65.33}, "sites": [["Cs", "2i", 0.2202, 0.4355, 0.1683], ["K", "2i", 0.3666, 0.8035, 0.3951], ["Ge", "2i", 0.1313, 0.9442, 0.8104], ["Te", "2i", 0.1497, 0.1924, 0.5898], ["Te", "2i", 0.2446, 0.9854, 0.0373], ["Te", "2i", 0.2864, 0.6082, 0.758]], "relaxed_in": "r²SCAN+rVV10", "starting_structure": "a calculated one from the Open Quantum Materials Database"}, "values": {"sites": {"Cs": {"Vzz_1e21_V_per_m2": 5.6, "asymmetry": 0.22, "isotope": "133Cs", "quadrupole_coupling_size_MHz": 0.464, "highest_NQR_line_MHz": 0.099}, "K": {"Vzz_1e21_V_per_m2": -0.44, "asymmetry": 0.88, "Vzz_axis": "at 44° to its shortest bond (to Te)", "isotope": "39K", "quadrupole_coupling_size_MHz": 0.635, "highest_NQR_line_MHz": 0.356}, "Ge": {"Vzz_1e21_V_per_m2": 6.63, "asymmetry": 0.99, "isotope": "73Ge", "quadrupole_coupling_size_MHz": 31.4, "highest_NQR_line_MHz": 4.8}, "Te1": {"Vzz_1e21_V_per_m2": 65.6, "asymmetry": 0.15}, "Te2": {"Vzz_1e21_V_per_m2": -55.3, "asymmetry": 0.5}, "Te3": {"Vzz_1e21_V_per_m2": 64.8, "asymmetry": 0.07}}}, "ground_state": {"method": "r²SCAN+rVV10", "program": "dft", "energy_above_hull_meV_per_atom": 32, "magnetic_order": "none"}, "notes_on_the_results": {"notes": ["Where the asymmetry is near 1, Vzz's sign and axis say little."]}, "run_times": {"this_property": ["r²SCAN+rVV10 single point with electric field gradients (12 atoms, 90 k-points): 26 s on 16 vCPUs (Intel Xeon)."]}}